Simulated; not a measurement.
{"formula": "SnNbF6", "space_group": "C2/m", "property": "refractive index and optical absorption", "method": {"name": "r²SCAN by independent particles, moved to HSE06's gap, without excitons, local fields, phonons or spin–orbit coupling", "program": "dft", "known_error": "We have no test on magnets, and in our tests on 54 other crystals with direct gaps over 1.2 eV, it missed the refractive index measured below the gap by 3% on average."}, "notes": ["Spin–orbit coupling, which is left out, may change the gap and this spectrum.", "The onsets share the error of HSE06's gap. In our one test on a magnet of a 4d or 5d metal HSE06's gap was about 2 eV wider than the measured one, and in 44 magnetic insulators of 3d metals it missed by 0.7 eV on average.", "Coordinates of k are in the reciprocal axes of the conventional cell.", "The remaining notes are on the crystal's structure and ground state.", "r²SCAN can choose the wrong magnetic order, or give one to a crystal that really has none."], "caution": "Some of these results are doubtful; see the notes after them.", "values": {"refractive_index_at_long_wavelengths": 1.6, "electronic_permittivity": 2.57, "refractive_index_at_589_nm": 1.66, "refractive_index_at_589_nm_by_polarisation": {"at 27° from c": 1.63, "along b": 1.66, "at 57° from a": 1.68}, "birefringence_at_long_wavelengths": 0.033, "birefringence_at_589_nm": 0.055, "abbe_number": null, "onset_of_direct_absorption_at_1_per_μm_eV": 2.28, "onset_above_band_gap_eV": 0.16, "onset_of_direct_absorption_at_10_per_μm_eV": 6.5, "direct_absorption_at_589_nm_per_μm": 0, "efficiency_of_an_ideal_solar_cell_0.5_μm_thick_by_direct_absorption_percent": 5.7}, "structure": {"cell": {"a": 9.498, "b": 6.351, "c": 5.717, "beta": 120}, "sites": [["Sn", "2a", 0, 0, 0], ["Nb", "2d", 0, 0.5, 0.5], ["F", "4i", 0.2653, 0, 0.3929], ["F", "8j", 0.0587, 0.2723, 0.7701]], "relaxed_in": "r²SCAN", "starting_structure": "a calculated one from the Alexandria database"}, "ground_state": {"method": "r²SCAN", "program": "dft", "energy_above_hull_meV_per_atom": 100, "magnetic_order": "ferromagnetic", "kind_of_order_is_decided_in_this_method": false}, "notes_on_the_results": {"notes": ["Every transition is moved up by 1.51 eV, which makes the least direct gap 2.24 eV, as in HSE06. The band gap in HSE06 is 2.11 eV, and without phonons nothing is absorbed between the two.", "The transition across r²SCAN's least direct gap, at a point near k = (0.22, 0, −0.5), is forbidden or nearly so: its Kane energy 2|p|²/m is under 0.01 eV. No transition at that point up to 3.0 eV higher has a mean Kane energy of 1 eV.", "The polarisations' onsets lie close together: their spread, from where one reaches 1 per μm to where all do, is 0.07 eV.", "Up to 9 eV, the mean ε₂, smoothed by 0.1 eV, has peaks of 0.30 at 2.4 eV, 0.37 at 4.1 eV, 0.53 at 5.7 eV and 3.7 at 7.7 eV.", "The mean index doesn't rise from 656 nm to 486, where it is 1.64 and 1.56, so it has no Abbe number.", "Sunlight (AM1.5G) offers 12.2 mA/cm² above the band gap of 2.11 eV, of which a film 500 nm thick on a mirror, with no reflection at its front, absorbs 3.5 by direct transitions. With only the radiative loss of a perfect absorber with that gap, a film's efficiency would be 5.7%. That is as uncertain as the absorption near the edge.", "The shift exceeds the gap that it corrects, so the strength of the absorption near the edge is uncertain. Where that absorption is strong, the index is uncertain too, even at long wavelengths. In a magnet one shift for all transitions is crude, and those within an ion's own shell, which colour many such crystals, are missing.", "The remaining notes are on the crystal's structure and ground state.", "The magnetic order is undecided, since the lowest states are too close to rank with confidence.", "The gap depends on the order: in r²SCAN and on the same k-points, another state, with opposed spins and no net moment, has a gap that is 0.16 eV wider.", "Without a U, the gap in r²SCAN of a compound with moments on an open d shell can be several times too narrow."]}, "run_times": {"this_property": ["HSE06 single point with band energies (8 atoms, 48 k-points, bands at 4 k-points, spin-polarised): 22 s on 16 vCPUs (AMD EPYC).", "r²SCAN single point with independent-particle optics (8 atoms, 294 k-points, 70 bands, k·p interpolation between the k-points, spin-polarised): 24 s on 16 vCPUs (AMD EPYC).", "r²SCAN single point with independent-particle optics (8 atoms, 294 k-points, 1 k-point for the optics, 17 empty bands, spin-polarised): 29 s on 16 vCPUs (AMD EPYC).", "Together these used 20 vCPU-minutes."]}}